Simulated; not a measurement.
{"formula": "Pb2VO2(SeO3)2Cl", "space_group": "P2_1", "property": "the gap and the moments in HISS, a hybrid with two range separations", "method": {"name": "a middle-range hybrid, starting from the crystal as relaxed in r²SCAN", "program": "dft", "run_in": "HISS", "in_general": "HISS has exact exchange only at middle range (Lucero et al., 2012). Spin–orbit coupling and zero-point motion are left out. Allowing for those, in our tests it usually beat HSE06 in main-group semiconductors above 1.5 eV (tetrahedral ones mostly within 0.3), copper and silver halides, and wide-gap ionic crystals, though there it stays too narrow. Narrower gaps were too wide, and transition-metal oxides' by up to 3 eV. The DFT code gives the levels and the moments, and our own scripts find the band edges among them.", "caveats": ["Spin–orbit coupling, which is left out, may narrow this gap. In our tests on 186 insulators with lead, pooled over methods from PBE and r²SCAN to hybrids and G₀W₀, it took 0.3 eV off the gap in the median, and up to 1.4.", "The authors of HISS fitted its three parameters partly to the band gaps of a small set of solids, and this crystal may have been among them."]}, "notes": ["The DFT code calculated the crystal as relaxed in r²SCAN, with no atom moved, in HISS, which has exact exchange only at middle range, on PBE: at most 36%, where two electrons are 0.8 Å apart, and none where they meet or are far apart."], "values": {"band_gap_by_HISS_in_eV": 2.9, "excess_of_the_least_direct_gap_over_the_band_gap_by_HISS_in_eV": 0.16}, "structure": {"cell": {"a": 8.404, "b": 5.297, "c": 10.774, "beta": 112.11}, "sites": [["Pb", "2a", 0.1771, 0, 0.1862], ["Pb", "2a", 0.2982, 0.4585, 0.5028], ["V", "2a", 0.3517, 0.4724, 0.94], ["Se", "2a", 0.1265, 0.963, 0.8052], ["Se", "2a", 0.4897, 0.4534, 0.2737], ["Cl", "2a", 0.1212, 0.9408, 0.4424], ["O", "2a", 0.0864, 0.4136, 0.2555], ["O", "2a", 0.1352, 0.2333, 0.8939], ["O", "2a", 0.1843, 0.7366, 0.934], ["O", "2a", 0.3268, 0.3848, 0.127], ["O", "2a", 0.3341, 0.5108, 0.7862], ["O", "2a", 0.4188, 0.709, 0.334], ["O", "2a", 0.4409, 0.2278, 0.3698], ["O", "2a", 0.4734, 0.1547, 0.969]], "relaxed_in": "r²SCAN", "starting_structure": "a measured one from the Crystallography Open Database"}, "notes_on_the_results": {"notes": ["Band gap (HISS): 2.90 eV, indirect, from a point near k = (0, 0.36, 0.5) to Γ. The least direct gap is 3.06 eV, at the zone-boundary point k = (0, 0, 0.5). Spin–orbit coupling, which is left out, may narrow this gap. In our tests on 186 insulators with lead, pooled over methods from PBE and r²SCAN to hybrids and G₀W₀, it took 0.3 eV off the gap in the median, and up to 1.4. r²SCAN's own gap is 1.60 eV, and its least direct gap is 1.69 eV. Here k is in the reciprocal axes of the conventional cell."]}, "run_times": {"this_calculation": ["HISS single point with band energies (28 atoms, 30 k-points, bands at 7 k-points): 8.1 min on 16 vCPUs (AMD EPYC)."]}}